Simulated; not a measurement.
{"formula": "La5CoAu2", "space_group": "Pbam", "property": "plasma frequency and Fermi velocity", "method": {"name": "r²SCAN", "program": "The DFT code and BoltzTraP2 26.3.1", "known_error": "In our tests on 28 metals, its plasma frequencies missed the measured ones by 13% in the median and were mostly too high, most of all in the magnets Fe and FeSn, at 1.7 and 2.6 times the measured."}, "notes": ["BoltzTraP2 interpolated the bands from 3795 irreducible k-points. The sums over the Fermi surface are at 300 K, without spin–orbit coupling. The plasma frequency is Drude's, unscreened. All electrons are taken to have one mean free path λ, which isn't calculated. Correlations that make electrons heavier are left out.", "The remaining notes are on the crystal's structure and ground state.", "r²SCAN puts the magnetic metals Cr, Fe and Co too low in energy beside many of their compounds, so one that has been made can seem unstable, most of all where that element is among its competing phases."], "structure": {"cell": {"a": 9.006, "b": 12.851, "c": 4.025}, "sites": [["La", "2a", 0, 0, 0], ["La", "4g", 0.1539, 0.2933, 0], ["La", "4h", 0.1642, 0.5673, 0.5], ["Co", "2c", 0, 0.5, 0], ["Au", "4h", 0.0684, 0.824, 0.5]], "relaxed_in": "r²SCAN", "starting_structure": "a calculated one from the Alexandria database"}, "values": {"plasma_frequency_eV": 2.27, "rms_fermi_velocity_1e5_m_per_s": 2.29, "resistivity_times_mean_free_path_1e-16_ohm_m2": 23.7, "lowest_plasma_frequency_eV": 1.84, "highest_plasma_frequency_eV": 2.8, "resistivity_times_mean_free_path_along_best_axis_1e-16_ohm_m2": 17.1, "resistivity_times_mean_free_path_along_worst_axis_1e-16_ohm_m2": 32.6}, "ground_state": {"method": "r²SCAN", "program": "dft", "energy_above_hull_meV_per_atom": 9, "magnetic_order": "none"}, "notes_on_the_results": {"notes": ["The plasma frequency is 2.80 eV along c, 2.05 along b and 1.84 along a, with a root mean square of 2.27. On their own k-mesh, these sums have 1.09 states per eV and atom at the Fermi level.", "The resistivity times λ is 17.1 × 10⁻¹⁶ Ω m² along c, 26.6 along b and 32.6 along a, with a harmonic mean of 23.7."]}, "run_times": {"this_property": ["r²SCAN single point with band energies, 16 runs (16 atoms, 120 k-points): from 20 s (bands at 40 k-points) to 1.7 min (bands at 759 k-points) on 16 vCPUs (AMD EPYC), summing to 19 min.", "BoltzTraP2, band interpolation and Boltzmann transport, 5 runs (16 atoms, 12 bands): from 3 s (40 irreducible k-points) to 15 s (1,376 irreducible k-points) on 4 vCPUs (AMD EPYC), summing to 30 s.", "BoltzTraP2, band interpolation and Boltzmann transport (16 atoms, 12 bands, 3,795 irreducible k-points): 56 s on 32 vCPUs (AMD EPYC).", "Together these used 5.5 vCPU-hours."]}}